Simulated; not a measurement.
{"formula": "NaPO3NH3", "space_group": "P6_3", "property": "piezoelectric response", "method": {"name": "r²SCAN, from the Berry phases and stresses of strained cells, the Born charges and the vibrations at Γ, at 0 K", "program": "dft", "known_error": "In our tests of r²SCAN on three crystals like wurtzite, d₃₃ was 2 to 20% from the measured one, and a soft crystal's coefficients, or those whose electrons' and atoms' parts largely cancel, can be much further off."}, "notes": ["The H nuclei's zero-point motion is left out, and can change the response greatly where a hydrogen bond is short or a group of atoms turns easily.", "The coefficients are the independent ones of one domain, in Voigt's notation, with x along a and y in the plane of a and b. e is for a held strain, and d for a free crystal. Both change sign in the inverted crystal.", "The remaining notes are on the crystal's structure and ground state.", "The gap in r²SCAN is typically 20 to 30% too narrow, by our tests."], "caution": "Some of these results are doubtful; see the notes after them.", "values": {"largest_longitudinal_e_C_per_m2": 0.49, "largest_longitudinal_d_pC_per_N": 8.8, "largest_shear_d_pC_per_N": 10.3, "size_of_hydrostatic_d_pC_per_N": 9.4, "largest_longitudinal_g_mV_m_per_N": 204, "largest_thickness_coupling_k2_percent": 9.2, "largest_shear_thickness_coupling_k2_percent": 6.4, "largest_clamped_film_e31f_C_per_m2": 0.04, "largest_harvesting_figure_GPa": 0.03, "e_C_per_m2": {"e14": -0.01, "e15": 0.33, "e31": 0.28, "e33": 0.43}, "d_pC_per_N": {"d14": -0.4, "d15": 10.3, "d31": 0.3, "d33": 8.8}, "elastic_constants_GPa": {"C11": 103, "C12": 34.5, "C13": 26.7, "C33": 47.2, "C44": 32.0}}, "structure": {"cell": {"a": 5.743, "c": 5.995}, "sites": [["Na", "2a", 0, 0, 0], ["P", "2b", "1/3", "2/3", 0.1901], ["O", "6c", 0.1495, 0.3739, 0.2485], ["N", "2b", "1/3", "2/3", 0.8923], ["H", "6c", 0.1549, 0.6473, 0.8314]], "relaxed_in": "r²SCAN", "starting_structure": "a calculated one from the Materials Project"}, "ground_state": {"method": "r²SCAN", "program": "dft", "energy_above_hull_meV_per_atom": 0, "magnetic_order": "none"}, "notes_on_the_results": {"notes": ["The longitudinal e is largest in size along any direction 38° from c, at +0.49 C/m². Of that, +0.10 comes from the electrons with the atoms held, and +0.39 from the atoms' shifts, to which the vibration at 495 cm⁻¹ (55% O, 21% N and 19% P, by kinetic energy) gives +0.22.", "A plate's most nearly longitudinal thickness vibration has a coupling k² of up to 9.2%, with the plate's normal along c. Along it, the static permittivity with the cell held is 4.4, and the stiffness against stretching is 47 GPa. A shear thickness vibration's k² is up to 6.4%, with the normal along any direction normal to c. Its motion is along (x, y, z) = (0.00, 0.00, 1.00) if the normal lies along x, with an e of 0.33 C/m² in size and a stiffness at zero field of 32.0 GPa. The static permittivity along that normal is 5.6.", "In a film that its substrate holds in the plane, the transverse coefficient e₃₁,f, which is the charge on its faces for a stretch in the plane, is up to 0.04 C/m² in size, with the film's normal along c. The harvesting figure e₃₁,f²/ε is under 0.1 GPa.", "In size, the largest longitudinal d is 8.8 pC/N, along c. The largest voltage coefficient g of a plate with electrodes on its faces, which is d over the free crystal's permittivity, both along its normal, is 204 mV m/N, along c. The largest shear coefficient of any cut is 10.3 pC/N in size, with the field along any direction normal to c, and the shear in a plane that contains the field. The hydrostatic coefficient, which is the polarisation that an equal pressure on all sides gives, is 9.4 pC/N in size. For a field along the polar axis, in whichever sense gives the larger result, the least of the three principal strain coefficients is 0.3 pC/N. That is no further from zero than its error of 0.8 pC/N, so its sign isn't settled."]}, "run_times": {"this_property": ["r²SCAN DFPT Γ-point phonons, permittivity and Born charges with their ground state (18 atoms, 4×4×4 k-mesh, further k-points of its own for the field's response): 21 s on 16 vCPUs (AMD EPYC).", "r²SCAN single point with Berry-phase polarisation, 3 runs (18 atoms, 5×5×5 k-mesh): 8 to 9 s each on 4 vCPUs (AMD EPYC), summing to 25 s.", "r²SCAN single point with Berry-phase polarisation, 2 runs (18 atoms, 5×5×5 k-mesh): 8 to 10 s each on 16 vCPUs (AMD EPYC).", "Together these used 12 vCPU-minutes."]}}